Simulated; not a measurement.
{"formula": "AgSn2TeS3", "space_group": "R-3m", "property": "Bader charges", "method": {"name": "r²SCAN+rVV10, with Bader's analysis of the density", "program": "our DFT code", "known_error": "In our tests on over 100 crystals, our DFT code's and VASP's mean charges of an element differed by 0.01 e in the median, and by about 0.3 e at most, in perchlorates, where our DFT code's match a calculation with all the electrons."}, "notes": ["Sites are numbered by element in the order of the structure's list, and are given only where an element's atoms differ by 0.05 e or more.", "A Bader charge is not an oxidation state: in a salt it's usually smaller, and in an alloy it also counts how the atoms share the space.", "Our own script averages the atoms' charges, and gives any maximum of the density on a bond between two like atoms of a non-metal or metalloid to those atoms.", "The values leave out spin–orbit coupling.", "The remaining notes are on the crystal's structure and ground state.", "r²SCAN+rVV10 puts Cu's and Ag's filled d levels too high, so such a compound's gap is typically 0.6 to 1.1 eV too narrow, and can close."], "structure": {"cell": {"a": 7.841, "c": 20.267}, "sites": [["Ag", "6c", 0, 0, 0.4261], ["Sn", "3a", 0, 0, 0], ["Sn", "9d", 0.5, 0, 0.5], ["Te", "6c", 0, 0, 0.2597], ["S", "18h", 0.153, 0.847, 0.0982]], "relaxed_in": "r²SCAN+rVV10", "starting_structure": "a calculated one from the Alexandria database"}, "values": {"mean_charges_e": {"Ag": 0.42, "Sn": 1.36, "Te": -0.5, "S": -0.88}, "charges_of_unlike_sites_e": {"Sn1": 1.12, "Sn2": 1.44}, "mean_basin_volumes_Å3": {"Ag": 21.4, "Sn": 18.3, "Te": 42.5, "S": 26.4}}, "ground_state": {"method": "r²SCAN+rVV10", "program": "our DFT code", "energy_above_hull_meV_per_atom": 60, "magnetic_order": "none"}, "run_times": {"this_property": ["Our DFT code, r²SCAN+rVV10 single point with Bader charges (14 atoms, 5×5×5 k-mesh): 35 s on 4 vCPUs (AMD EPYC)."]}}